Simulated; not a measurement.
{"formula": "Ca4V2O9", "space_group": "P-3c1", "property": "Seebeck coefficient against doping and temperature", "of": {"carriers": "electrons"}, "method": {"name": "Boltzmann equation at a constant relaxation time, on HSE06's bands with spin–orbit coupling, as our own script fitted them to its levels and r²SCAN's", "program": "The DFT code and BoltzTraP2 26.3.1", "known_error": "In our only tests with gaps over 1 eV in r²SCAN, on three oxides and TiCoSb, whose gaps reach 2.2 eV, it fell short of all 14 measured coefficients, typically by a third. Our checks add no k-points between the lines that a note describes, so a value can occasionally be off by several times what they show, above all where many bands cross near an edge, as in a supercell."}, "notes": ["Each mass is that of one parabolic band with as many electrons and the same conductivity or Seebeck coefficient.", "The values without an axis are for grains of all orientations side by side.", "While one sign of carrier conducts, the coefficient depends on how the relaxation time changes with energy, and not on its length. The second set of values has scattering in proportion to the density of states, which in doped crystals missed measurements by more, nearly always falling short, and sometimes had the wrong sign.", "Doping only moves the Fermi level in the static crystal's bands, which is crude at 10²¹ per cm³. Phonon drag and polarons are left out, and whether the crystal can be so doped or so heated isn't calculated.", "The remaining notes are on the crystal's structure and ground state.", "In our tests on thirteen oxides of pentavalent V, the gap in r²SCAN was from 13% narrower than the measured one to 30% wider, and more often wider."], "caution": "Some of these results are doubtful; see the notes after them.", "structure": {"cell": {"a": 5.496, "c": 14.283}, "sites": [["Ca", "4d", "1/3", "2/3", 0.0305], ["Ca", "4d", "1/3", "2/3", 0.3034], ["V", "4c", 0, 0, 0.1477], ["O", "6f", 0.2563, 0, 0.25], ["O", "12g", 0.0434, 0.3079, 0.9093]], "relaxed_in": "r²SCAN", "starting_structure": "a guess, made by putting other elements into a known structure and scaling its cell"}, "values": {"net_doping_per_cm3": [1e+18, 1e+19, 1e+20, 1e+21], "seebeck_coefficient_microvolt_per_K": {"300 K": [-803, -605, -406, -204], "600 K": [-843, -645, -446, -246], "900 K": [-874, -676, -477, -278]}, "seebeck_coefficient_with_scattering_by_density_of_states_microvolt_per_K": {"300 K": [-806, -608, -410, -211], "600 K": [-856, -658, -459, -261], "900 K": [-889, -690, -492, -293]}, "seebeck_coefficient_by_axis_microvolt_per_K": {"a": {"300 K": [-824, -626, -427, -225], "600 K": [-849, -650, -452, -251], "900 K": [-874, -676, -477, -278]}, "c": {"300 K": [-798, -599, -400, -198], "600 K": [-841, -643, -444, -245], "900 K": [-874, -675, -477, -278]}}, "conductivity_over_relaxation_time_1e18_per_ohm_m_s": {"300 K": [0.0023, 0.023, 0.22, 2.1], "600 K": [0.0014, 0.014, 0.14, 1.3], "900 K": [0.001, 0.01, 0.1, 0.97]}, "conductivity_over_relaxation_time_by_axis_1e18_per_ohm_m_s": {"a": {"300 K": [0.0007, 0.007, 0.069, 0.67], "600 K": [0.00047, 0.0047, 0.047, 0.45], "900 K": [0.00035, 0.0035, 0.035, 0.34]}, "c": {"300 K": [0.0054, 0.054, 0.53, 4.9], "600 K": [0.0032, 0.032, 0.32, 3.0], "900 K": [0.0023, 0.023, 0.23, 2.2]}}, "fermi_level_above_the_conduction_band_bottom_eV": {"300 K": [-0.2, -0.14, -0.08, -0.02], "600 K": [-0.44, -0.32, -0.2, -0.08], "900 K": [-0.69, -0.52, -0.34, -0.15]}, "conductivity_mass_in_electron_masses": {"300 K": [12, 12, 13, 13], "600 K": [20, 20, 21, 22], "900 K": [28, 28, 28, 29]}, "seebeck_mass_in_electron_masses": {"300 K": [11, 11, 11, 9.9], "600 K": [7.5, 7.5, 7.5, 7.1], "900 K": [6.3, 6.3, 6.3, 6.1]}, "highest_power_factor_over_relaxation_time_1e10_W_per_m_K2_s": {"300 K": 8.7, "600 K": 7.9, "900 K": 7.5}, "doping_at_that_power_factor_per_cm3": {"300 K": 1e+21, "600 K": 1e+21, "900 K": 1e+21}, "seebeck_coefficient_at_that_power_factor_microvolt_per_K": {"300 K": -204, "600 K": -246, "900 K": -278}, "gap_of_these_bands_eV": 3.65}, "ground_state": {"method": "r²SCAN", "program": "dft", "energy_above_hull_meV_per_atom": 125, "magnetic_order": "none"}, "notes_on_the_results": {"notes": ["The electrons are so heavy that they may hop rather than move in bands, which the calculation assumes.", "The bands are r²SCAN's, corrected by a fit to HSE06's own levels at 19 k-points. Near the edges the fit misses a point that is left out of it by about 2 meV, on average.", "The bands have a gap of 3.65 eV, against a gap of 2.36 eV in r²SCAN with spin–orbit coupling.", "The sums count the calculated bands' states within 1.2 eV of the band edges, with BoltzTraP2's limit on the Fermi function's argument (fd._FD_XMAX) set to 60. For the second set, our script finds the mean squared velocity at each energy in bins of 0.005 meV, on up to eight randomly shifted k-meshes.", "BoltzTraP2 interpolated the bands from 255 k-points that symmetry leaves distinct, and misses further points near the edges by about 1 meV. The crystal's lattice planes lie up to 14.3 Å apart, so each k-point near a band edge was put on a line of 16 across the zone, at right angles to those planes. As a check, the sums were repeated with lines of half as many, and with a Fourier series that is smoother from one line to the next, each time with other random shifts. That changes the given tables of Seebeck coefficients and conductivities by 4% or less, with a coefficient's size taken as at least 86 μV/K and at most 500.", "The highest power factor is sought among the dopings of 10¹⁷ to 10²¹ per cm³ that give the coefficient the carriers' own sign, and leave the Fermi level within 0.5 eV of the gap. At 300, 600 and 900 K it is still rising at one of those limits."]}, "run_times": {"this_property": ["r²SCAN+SOC single point with band energies, 3 runs (30 atoms, 36 k-points): from 14 s (bands at 3 k-points) to 53 s (bands at 40 k-points) on 16 vCPUs (AMD EPYC), summing to 93 s.", "Gaussian-process model of a hybrid's correction to the bands, 2 runs: 1 to 2 s each on 4 vCPUs (AMD EPYC).", "HSE06+SOC single point with band energies, 2 runs (30 atoms, 9 k-points, bands at 8 k-points, light settings): 1.8 to 2.2 min each on 32 vCPUs (AMD EPYC).", "r²SCAN+SOC single point with band energies, 4 runs (30 atoms, 36 k-points): from 59 s (bands at 61 k-points) to 3.5 min (bands at 60 k-points) on 16 vCPUs (Intel Xeon), summing to 6.9 min.", "BoltzTraP2, band interpolation and Boltzmann transport, 3 runs (30 atoms, 28 bands): from 31 s (131 irreducible k-points) to 42 s (255 irreducible k-points) on 4 vCPUs (AMD EPYC), summing to 1.9 min.", "Together these used 4.5 vCPU-hours."]}}